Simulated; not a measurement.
{"formula": "Sc2Zn", "space_group": "Cmcm", "property": "plasma frequency and Fermi velocity", "method": {"name": "r²SCAN", "program": "The DFT code and BoltzTraP2 26.3.1", "known_error": "In our tests on 28 metals, its plasma frequencies missed the measured ones by 13% in the median and were mostly too high, most of all in the magnets Fe and FeSn, at 1.7 and 2.6 times the measured."}, "notes": ["BoltzTraP2 interpolated the bands from 704 irreducible k-points. The sums over the Fermi surface are at 300 K, without spin–orbit coupling. The plasma frequency is Drude's, unscreened. All electrons are taken to have one mean free path λ, which isn't calculated. Correlations that make electrons heavier are left out."], "caution": "The crystal's structure or ground state is in some doubt; see the notes after the results.", "structure": {"cell": {"a": 3.386, "b": 15.118, "c": 4.799}, "sites": [["Sc", "4c", 0, 0.0813, 0.25], ["Sc", "4c", 0, 0.776, 0.25], ["Zn", "4c", 0, 0.4258, 0.25]], "relaxed_in": "r²SCAN", "starting_structure": "a calculated one, made by putting other elements into a structure from the Materials Project or the Crystallography Open Database and relaxing it with the learned potential PET-OMat"}, "values": {"plasma_frequency_eV": 2.91, "rms_fermi_velocity_1e5_m_per_s": 2.53, "resistivity_times_mean_free_path_1e-16_ohm_m2": 16.3, "lowest_plasma_frequency_eV": 2.54, "highest_plasma_frequency_eV": 3.41, "resistivity_times_mean_free_path_along_best_axis_1e-16_ohm_m2": 13.6, "resistivity_times_mean_free_path_along_worst_axis_1e-16_ohm_m2": 20.3}, "ground_state": {"method": "r²SCAN", "program": "dft", "energy_above_hull_meV_per_atom": 44, "magnetic_order": "none"}, "notes_on_the_results": {"notes": ["The plasma frequency is 3.41 eV along a, 2.69 along b and 2.54 along c, with a root mean square of 2.91. On their own k-mesh, these sums have 1.03 states per eV and atom at the Fermi level.", "The resistivity times λ is 13.6 × 10⁻¹⁶ Ω m² along a, 16.1 along b and 20.3 along c, with a harmonic mean of 16.3.", "The remaining notes are on the crystal's structure and ground state.", "The crystal lies 44 meV per atom above another structure of this formula, one from OQMD in space group Pnma."]}, "run_times": {"this_property": ["r²SCAN single point with band energies (6 atoms, 360 k-points, bands at 108 k-points): 15 s on 4 vCPUs (AMD EPYC).", "r²SCAN single point with band energies, 4 runs (6 atoms, 360 k-points): from 7 s (bands at 307 k-points) to 9 s (bands at 704 k-points) on 16 vCPUs (AMD EPYC), summing to 32 s.", "BoltzTraP2, band interpolation and Boltzmann transport, 3 runs (6 atoms): from 3 s (5 bands, 108 irreducible k-points) to 4 s (6 bands, 704 irreducible k-points) on 4 vCPUs (Intel Xeon), summing to 10 s.", "Together these used 10 vCPU-minutes."]}}